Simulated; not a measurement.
{"formula": "ScRuIn", "space_group": "Cmcm", "property": "Bader charges", "method": {"name": "r²SCAN, with Bader's analysis of the density", "program": "our DFT code", "known_error": "In our tests on over 100 crystals, our DFT code's and VASP's mean charges of an element differed by 0.01 e in the median, and by about 0.3 e at most, in perchlorates, where our DFT code's match a calculation with all the electrons."}, "notes": ["A Bader charge is not an oxidation state: in a salt it's usually smaller, and in an alloy it also counts how the atoms share the space.", "Our own script averages the atoms' charges, and gives any maximum of the density on a bond between two like atoms of a non-metal or metalloid to those atoms.", "Electrons between the atoms, as in an electride, count as an atom's unless the density has a maximum there."], "values": {"mean_charges_e": {"Sc": 1.45, "Ru": -1.24, "In": -0.2}, "mean_basin_volumes_Å3": {"Sc": 11.6, "Ru": 22.0, "In": 22.2}}, "structure": {"cell": {"a": 4.553, "b": 10.705, "c": 4.575}, "sites": [["Sc", "4c", 0, 0.1131, 0.25], ["Ru", "4c", 0, 0.7546, 0.25], ["In", "4c", 0, 0.3995, 0.25]], "relaxed_in": "r²SCAN", "starting_structure": "a calculated one from the Open Quantum Materials Database"}, "ground_state": {"method": "r²SCAN", "program": "our DFT code", "energy_above_hull_meV_per_atom": 20, "magnetic_order": "none"}, "notes_on_the_results": {"notes": ["The remaining notes are on the crystal's structure and ground state.", "The crystal lies 20 meV per atom above another structure of this formula, one from Alexandria in space group I4mm."]}, "run_times": {"this_property": ["Our DFT code, r²SCAN single point with Bader charges (6 atoms, 864 k-points): 24 s on 4 vCPUs (Intel Xeon)."]}}